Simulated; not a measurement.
{"formula": "Zr3CoNiAuAl3", "space_group": "P-6", "property": "magnetic ground state among collinear orders", "method": {"name": "r²SCAN", "program": "dft", "known_error": "On metals of V to Ni other than oxides and halides in our tests, it told rightly whether a magnet has a net moment or is an antiferromagnet in 82 of 96, made strong magnets' net moments 14% too large on average, and gave moments to 13 of 22 that have no magnetic order. Its competing phases and elements may have used any of our builds. Put on one zero, their energies agreed within 0.13 meV per atom in nine of ten, but about one magnetic run in fifty ended in another state."}, "notes": ["The moments are spins alone, and a site's is that within a sphere whose radius is about 0.4 of its atom's shortest bond.", "The values with spin–orbit coupling rest on a further run, with no atom moved and the spins started along c. All the others leave it out.", "Plain r²SCAN's moments in the antiferromagnetic metals that we tested were about right where the measured ones are large, but 1 to 2 μB too high where those are about 2 μB or less. Plain r²SCAN also gives moments, small or large, to many metals that have no magnetic order."], "caution": "Some of these results are doubtful; see the notes after them.", "values": {"magnetic_order": "antiferromagnetic", "kind_of_order_is_decided_in_this_method": false, "net_moment_μB_per_formula_unit": 0.0, "site_moments_μB": {"Co": [0.58, -0.58]}, "with_spin_orbit": {"sizes_of_spin_moments_μB": {"Co": 0.69}}, "without_it_on_the_same_k_points": {"sizes_of_spin_moments_μB": {"Co": 0.71}}, "list_of_orders": [{"order": "the ground state's order (spins opposed in all of the Co–Co pairs at 3.47 Å and 2/3 at 7.06 Å)", "energy_meV_per_magnetic_atom": -2.7}, {"order": "no moments", "energy_meV_per_magnetic_atom": 0}, {"order": "spins opposed in all of the Co–Co pairs at 3.47 Å and none at 7.06 Å", "energy_meV_per_magnetic_atom": 0.1}]}, "structure": {"cell": {"a": 7.06, "c": 3.475}, "sites": [["Zr", "3j", 0.3059, 0.0554, 0], ["Co", "1b", 0, 0, 0.5], ["Ni", "1c", "1/3", "2/3", 0], ["Au", "1f", "2/3", "1/3", 0.5], ["Al", "3k", 0.0866, 0.6629, 0.5]], "relaxed_in": "r²SCAN", "starting_structure": "a calculated one from the Open Quantum Materials Database"}, "ground_state": {"method": "r²SCAN", "program": "dft", "energy_above_hull_meV_per_atom": 0}, "notes_on_the_results": {"notes": ["By their coarse meshes of k-points, the list's energies can be several meV off.", "The magnetic order is undecided, since the lowest states are too close to rank with confidence. The values are for one of them. Spins are opposed in all of the Co–Co pairs at 3.47 Å. The spins form alternating (101) layers, 3.0 Å apart. DFT often gives a metal weak moments that the real one lacks, so this one's may not be real.", "This is the lowest state found from six collinear starts. The list's distances and energies, per Co, are from rougher runs with fewer k-points, on the structure relaxed from parallel spins. With the two compared states relaxed and with the full k-points, this state lies 2.5 meV per Co below the state without moments."]}}